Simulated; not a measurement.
{"formula": "NaAlGe", "space_group": "P4/nmm", "property": "relaxed structure and ground state", "method": {"name": "OFR2", "program": "VASP 6.6.1", "in_general": "The crystal is relaxed with density functional theory in VASP, a plane-wave PAW code, using OFR2, a meta-GGA functional that takes the density's Laplacian in place of the orbitals' kinetic energy, with spin. DFT starts from a learned potential's guess (PET-MAD or PET-OMat) where that lies near the starting structure, and from the starting structure too where the guess goes far. A few collinear magnetic orders are tried wherever a moment survives, and the relaxation keeps the starting symmetry unless such an order lowers it. All this is at 0 K, for perfectly ordered crystals, without zero-point energy, spin–orbit coupling, a Hubbard U or long-range dispersion forces. VASP gives the energies, forces and stresses, and our own optimiser moves the atoms and the cell, with the stress corrected for the finite cutoff. In our tests 14 of 17 magnets with up to four atoms gave a result, for 4 to 38 core-hours each, and most larger ones hadn't after three hours on 16 CPUs. Its stress missed its energy's slope by enough to move the volumes of elemental H, Mn and Fe by 4 to 5%, and its forces on Zr were noisy by up to 0.08 eV/Å. Two elements that it doesn't take here converged in it to energies that seem too low by over 0.1 eV per atom, and a compound could do the same.", "caveats": ["In our tests this functional took one or more elements, which it isn't run on, to energies that seem too low by over 0.1 eV per atom. A compound could do the same."]}, "values": {"volume_Å3_per_atom": 20.85, "density_g_per_cm3": 3.26, "formation_energy_eV_per_atom": -0.229, "band_gap_eV": 0.0, "magnetic_order": "none"}, "structure": {"origin_choice": 2, "cell": {"a": 4.131, "c": 7.328}, "sites": [["Na", "2c", 0.25, 0.25, 0.3623], ["Al", "2a", 0.75, 0.25, 0], ["Ge", "2c", 0.25, 0.25, 0.7854]], "relaxed_in": "OFR2", "starting_structure": "a measured one from the Crystallography Open Database", "before_relaxation": {"space_group": "P4/nmm", "origin_choice": 2, "cell": {"a": 4.164, "c": 7.427}, "sites": [["Na", "2c", 0.25, 0.25, 0.382], ["Al", "2a", 0.75, 0.25, 0], ["Ge", "2c", 0.25, 0.25, 0.783]]}}, "measured": ["Measured at an unlisted temperature: a = 4.164 Å and c = 7.427 Å (Zeitschrift für Naturforschung B 34, 352, 1979; COD 7221266). The relaxed volume is 2.9% smaller. In the measured cell, the relaxed fractional coordinates put every atom within 0.15 Å of its measured place. One Na atom's 4 nearest Al in the measured crystal lie at a mean of 3.52 Å, and in the relaxed one the same atoms lie at a mean of 3.36 Å. One Na atom's 4 nearest Na in the measured crystal lie at a mean of 3.43 Å, and in the relaxed one the same atoms lie at a mean of 3.55 Å. Either the calculation or the measurement may be at fault, since published coordinates are often much less sure than the cell."], "notes_on_the_results": {"notes": ["Relaxed NaAlGe: space group P4/nmm, 6 atoms in the primitive cell, 20.85 Å³ per atom, 3.26 g/cm³", "Neighbours: Na has 5 Ge (1 at 3.10 and 4 at 3.12 Å), 4 Al at 3.36 Å and 4 Na at 3.55 Å. Al has 4 Ge at 2.60 Å, 4 Al at 2.92 Å and 4 Na at 3.36 Å. Ge has 4 Al at 2.60 Å and 5 Na (1 at 3.10 and 4 at 3.12 Å).", "DFT ends in this structure both from the starting structure and from a learned potential's guess.", "Formation energy: −0.229 eV per atom, from bcc Na (space group Im-3m), fcc Al (space group Fm-3m) and Ge (space group Fd-3m).", "Magnetism: no moments survive from a start with parallel spins.", "Band gap (OFR2): none, as the valence and conduction bands overlap, by at least 0.22 eV. The density of states at the Fermi level, averaged over about 0.1 eV, is 0.12 per eV per atom."]}, "run_times": {"this_calculation": ["VASP, OFR2 single point, 3 runs (6 atoms): from 2.4 min (36 k-points, spin-polarised, light settings) to 15 min (384 k-points) on 4 vCPUs (AMD EPYC), summing to 21 min.", "The learned potential PET-OMat, finite-difference Hessian to precondition DFT's relaxation, 3 runs (6 atoms): 8 to 11 s each on 4 vCPUs, summing to 29 s.", "VASP, OFR2 relaxation, 3 runs (6 atoms): from 7.4 min (150 k-points, 6 steps) to 32 min (384 k-points, 5 steps) on 16 vCPUs, summing to 47 min.", "VASP, OFR2 single point with band energies (6 atoms, 384 k-points, bands at 433 k-points): 6.8 min on 16 vCPUs (Intel Xeon).", "Together these used 16 vCPU-hours."]}}